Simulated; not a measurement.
{"formula": "Al4SnSe7", "space_group": "Pc", "property": "point defect", "of": {"defect": "Se vacancy", "site": ["Se", "2a", 0.3669, 0.4165, 0.693]}, "method": {"name": "HSE06 supercell at one k-point, with the atoms held where r²SCAN+rVV10 left them after a search in PBEsol, and corrected for its size", "program": "VASP 6.6.1, with our DFT code for the band gap and the permittivities, and pydefect 0.10.1 for the correction", "known_error": "Seven anion vacancies' levels were 0.5 eV from measured ones on average."}, "notes": ["Only the nearest neighbours are listed, so longer bonds may be left out.", "The remaining notes are on the crystal's structure and ground state.", "The gap in r²SCAN+rVV10 is typically 20 to 30% too narrow, by our tests."], "caution": "Some of these results are doubtful; see the notes after them.", "values": {"host_band_gap_eV": 3.21, "stable_charges": [2, 0, -2], "transition_levels": [{"charges": "+2/0", "above_valence_band_eV": 0.88, "below_conduction_band_eV": 2.33}, {"charges": "0/-2", "above_valence_band_eV": 2.62, "below_conduction_band_eV": 0.59}]}, "structure": {"cell": {"a": 7.597, "b": 6.685, "c": 13.022, "beta": 106.45}, "sites": [["Al", "2a", 0, 0.0598, 0], ["Al", "2a", 0.2489, 0.4235, 0.5067], ["Al", "2a", 0.3708, 0.2467, 0.2404], ["Al", "2a", 0.5041, 0.0722, 0.0025], ["Sn", "2a", 0.8457, 0.3657, 0.1917], ["Se", "2a", 0.0914, 0.0582, 0.1922], ["Se", "2a", 0.2144, 0.2437, 0.9266], ["Se", "2a", 0.3669, 0.4165, 0.693], ["Se", "2a", 0.4807, 0.2654, 0.4364], ["Se", "2a", 0.6058, 0.053, 0.1946], ["Se", "2a", 0.7304, 0.2618, 0.9534], ["Se", "2a", 0.958, 0.2732, 0.4354]], "relaxed_in": "r²SCAN+rVV10", "starting_structure": "a guess, made by putting other elements into another crystal's structure, and relaxing or resizing it with learned potentials"}, "ground_state": {"method": "r²SCAN+rVV10", "program": "our DFT code", "energy_above_hull_meV_per_atom": 0, "magnetic_order": "none"}, "notes_on_the_results": {"notes": ["Charges from +2 to −4 were calculated, in a supercell of 48 atoms whose images lie 10.1 Å apart. There, at one mean-value k-point, away from Γ, VASP relaxed 25 defect structures with PBEsol, and then, with r²SCAN+rVV10, the best at each charge that the defect held. A relaxation stops, often at its first step in the second functional, once it is predicted to gain under 4 meV more in the first or 8 meV in the second, and that gain is counted. One that runs out of steps may have up to 50 meV left. The size correction (after Kumagai and Oba) uses a static permittivity of 7.3 to 19.4 by axis. Of three sites it is on the one that is lowest at a charge of +2, by 0.30 and 0.91 eV in PBEsol. Its other charges were started only there, and on another site its levels may differ. Of the seven sites that Se has, only three were calculated.", "VASP then ran HSE06 on seven of the defect's structures and on the perfect cell, with the atoms held. Those are the states that were stable in r²SCAN or might become so, and the hybrid hasn't tested any other charge. The valence-band top is the perfect cell's highest level, moved by r²SCAN's step from its k-point to the true top, and the gap of 3.2 eV is HSE06's by our DFT code. These values leave out spin–orbit coupling, which narrows the ground state's gap by 0.07 eV.", "As the Fermi level rises through the gap, the defect's charge goes from +2 to 0, then −2. (+2/0) lies 0.88 eV above the valence-band top and 2.33 eV below the conduction-band bottom. It takes more than one electron at once (negative U), and there the charge +1 lies 0.40 eV higher. (0/−2) lies 2.62 eV above the valence-band top and 0.59 eV below the conduction-band bottom. It takes more than one electron at once (negative U), and there the charge −1 lies 0.29 eV higher.", "Counting from the valence-band top, the study from r²SCAN+rVV10's energies, in the same gap, has (+2/0) at 0.78 eV; (0/−2) at 2.54 eV.", "At a charge of +2, its 2 nearest Al (at first 2.33 Å away) move about 0.75 Å outwards. At a charge of 0, its 2 nearest Al (at first 2.33 Å away) move about 0.45 Å inwards. At a charge of −2, one Sn atom nearby moves 2.8 Å towards the site, and then has 2 Al at 2.58 to 2.69 Å and 1 Se at 2.93 Å.", "At a charge of +1 at least one starting structure didn't settle, or rearranged the whole cell, and is left out.", "HSE06 often makes so wide a gap too narrow, by a few tenths of an eV or, in the widest, by over 2 eV, so levels may lie further from one edge or both than is given, and one just inside the true gap may be missed."]}, "run_times": {"this_property": ["Our DFT code, r²SCAN single point (24 atoms, 18 k-points): 26 s on 4 vCPUs (AMD EPYC).", "Our DFT code, r²SCAN single point (24 atoms, 72 k-points): 26 s on 16 vCPUs (AMD EPYC).", "Our DFT code, r²SCAN single point with band energies, 5 runs (24 atoms): from 15 s (18 k-points, bands at 8 k-points) to 51 s (18 k-points, bands at 69 k-points) on 16 vCPUs (AMD EPYC), summing to 2.4 min.", "Our DFT code, HSE06 single point with band energies (24 atoms, 18 k-points, bands at 5 k-points): 4.8 min on 32 vCPUs (AMD EPYC).", "Our DFT code, r²SCAN DFPT Γ-point phonons, permittivity and Born charges with their ground state (24 atoms, 18 k-points, further k-points of its own for the field's response): 2.7 min on 16 vCPUs (AMD EPYC).", "Our DFT code, r²SCAN DFPT Γ-point phonons with their ground state (24 atoms, 60 k-points): 3.5 min on 16 vCPUs (AMD EPYC).", "pydefect, finite-size charge corrections, 32 runs: 2 to 4 s each on 4 vCPUs, summing to 78 s.", "Its runs, timed or not, include those on the perfect crystal, and the semilocal search for the defect's structures."]}}